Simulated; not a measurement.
{"formula": "PrCo2P2", "space_group": "I4/mmm", "property": "Bader charges", "method": {"name": "r²SCAN, with Bader's analysis of the density", "program": "our DFT code", "known_error": "In our tests on ten compounds of lanthanides with 4f in the core, our DFT code's charge on the lanthanide was 0.03 to 0.08 e higher than VASP's, and no other element's differed by more."}, "notes": ["A Bader charge is not an oxidation state: in a salt it's usually smaller, and in an alloy it also counts how the atoms share the space.", "Our own script averages the atoms' charges, and gives any maximum of the density on a bond between two like atoms of a non-metal or metalloid to those atoms.", "Electrons between the atoms, as in an electride, count as an atom's unless the density has a maximum there.", "The remaining notes are on the crystal's structure and ground state.", "Pr is calculated as trivalent, with its 4f electrons held in the core, so their moment and levels are left out. Its PAW file is pslibrary's, regenerated with an added f projector that was set by agreement with VASP.", "r²SCAN puts the magnetic metals Cr, Fe and Co too low in energy beside many of their compounds, so one that has been made can seem unstable, most of all where that element is among its competing phases.", "r²SCAN can give a metal moments that are too large, or that the real one lacks, and can choose the wrong order."], "caution": "The crystal's structure or ground state is in some doubt; see the notes after the results.", "values": {"mean_charges_e": {"Pr": 1.59, "Co": 0.07, "P": -0.87}, "mean_basin_volumes_Å3": {"Pr": 19.1, "Co": 11.3, "P": 17.6}}, "structure": {"cell": {"a": 3.849, "c": 10.407}, "sites": [["Pr", "2a", 0, 0, 0], ["Co", "4d", 0, 0.5, 0.25], ["P", "4e", 0, 0, 0.3545]], "relaxed_in": "r²SCAN", "starting_structure": "a calculated one from the Materials Project"}, "ground_state": {"method": "r²SCAN", "program": "our DFT code", "energy_above_hull_meV_per_atom": 1, "magnetic_order_without_4f_moments": "ferromagnetic"}, "notes_on_the_results": {"notes": ["The remaining notes are on the crystal's structure and ground state.", "Learned potentials relaxed some other structures of this formula and put them higher, and DFT didn't calculate them, so one may still be lower."]}, "run_times": {"this_property": ["Our DFT code, r²SCAN single point with Bader charges (5 atoms, 1,200 k-points, spin-polarised): 40 s on 4 vCPUs (AMD EPYC)."]}}